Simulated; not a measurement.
{"series": "Selective deposition: each precursor, with no inhibitor, on two surfaces. The first is bare Si(100), with buckled dimers (p(2×2)), and the second is methylated amorphous SiO₂ (a model of SiOCH), with 2.8 Si–CH₃ and 1.4 OH per nm²", "what_changes": "the precursor", "about": "These values are gathered from the members' own records, and the series may have further members that aren't given here. A pair of members is compared in the methods that have both. The methods disagree on it if two put it in opposite orders, each by more than any stated margin, and it's otherwise too close to tell if one is within that margin. Signs are counted likewise. A percentage is null where the mean size is within the margin. Agreement between methods doesn't show that they're right.", "quantities": [{"quantity": "log₁₀ of the precursor's uptake on the first surface over that on the second, at 250 °C"}, {"quantity": "the precursor's binding energy on the first clean surface less that on the second, in eV, which is negative where the first binds it more strongly", "methods_and_checks": ["Plane-wave PAW DFT, on periodic slabs. Learned potentials quenched any glass and proposed the poses and paths, and r²SCAN+rVV10 refined the lowest, so it gives the structures, bond lengths and charges. The other functionals' energies are single points on those structures, with hybrids only where the slab has a gap. A lower pose or path may exist, and only a few sorts of first reaction were searched. This method's transition states missed our check against measurements: r²SCAN+rVV10 put 18 of 19, mostly of small molecules on silicon and metals, lower against the gas than experiments do, and was off by 0.38 eV on average (76% of their mean size, or 3.7 decades in a rate at 250 °C), and rev-vdW-DF2 by 0.30 eV (59%). A second check judged r²SCAN+rVV10's mean errors by pass marks that we fixed beforehand. Its measurements are mostly of small molecules, and its desorptions mostly of weakly bound ones, near 200 K. The 55 free-energy barriers to desorption from metals were 22% off, mostly too high, which passes, but is no better than guessing one value for all (rev-vdW-DF2 was 30% off, mostly too low, and misses). Without Au and Ag r²SCAN+rVV10's error is 32%, which would miss. The 31 on bare oxides and graphite were 18% off, which passes (rev-vdW-DF2 was 29% off, and misses). The 20 prefactors of desorption were 1.5 decades off, mostly too high, which only just passes, but is no better than guessing one value for all. The 16 free-energy barriers to a first reaction on metals were 26% off, mostly too low, which misses (rev-vdW-DF2 was 26% off, mostly too low, and misses). The 14 free-energy barriers to a layer's decomposition on metals were 51% off, mostly too high, which misses, and is no better than guessing one value for all (rev-vdW-DF2 was 50% off, and misses). The worst was four times too high, in a perfect layer that left its fragments no free site, and 3 more layers gave no value. The 10 chances that a precursor reacts at a collision were 4.2 decades off, too high in 8, which misses, and is no better than guessing one value for all (rev-vdW-DF2 was 4.0 decades off, too high in 8, and misses). About half of those references are our estimates from the dose that saturates a face, whereas the calculation is for its best site. The 12 chances that H₂ or CH₄ reacts at a collision with a metal were 1.6 decades off, too high in 12, which passes (rev-vdW-DF2 was 1.0 decades off, too high in 10, and passes). The 43 full layers' densities were 27% off, which misses. On metals the outcome was right for 42 of 43 molecules that react on heating, and 18 of 27 that leave whole, which misses. Another 5 of its slowest cases hadn't ended. No rate was checked for a precursor of Mo, Ru or Hf, on a native oxide, or for any precursor on a layer. These are calculated steps on ideal slabs, and no forecast of whether or where a film grows, even where the methods agree. A rule that we built on such steps called 22 of 50 published cases of selective deposition rightly (44%), where always saying “no selectivity” gets 25."], "members": [{"member": "AsH₃ [arsine]", "note": "Its binding on bare Si has these doubts. Scissions were searched for within a row of dimers. One across the trough between two rows is given only if a pose fell that way, and its top might be lower, as one molecule's was by 0.25 eV.", "r²SCAN+rVV10": -0.63, "rev-vdW-DF2": -0.49, "optB88-vdW": -0.41, "HSE06-D3(BJ)": -0.69}, {"member": "BCl₃ [boron trichloride]", "r²SCAN+rVV10": -0.54, "rev-vdW-DF2": -0.67, "optB88-vdW": -0.65, "HSE06-D3(BJ)": -0.64}, {"member": "GeCl₄ [germanium tetrachloride]", "note": "Its binding on bare Si has these doubts. The search for poses also met a reacted state (GeCl₄ → GeCl₂* + Cl* + Cl*) at about -4.9 eV in r²SCAN+rVV10, below the bound molecule and every product on the surface that is given. No path to it is given, so the molecule may be held more firmly than these values and rates suggest. Scissions were searched for within a row of dimers. One across the trough between two rows is given only if a pose fell that way, and its top might be lower, as one molecule's was by 0.25 eV.", "r²SCAN+rVV10": 0.02, "rev-vdW-DF2": -0.04, "optB88-vdW": 0.03, "HSE06-D3(BJ)": -0.04}, {"member": "GeH₄ [germane]", "note": "Its binding on bare Si has these doubts. Scissions were searched for within a row of dimers. One across the trough between two rows is given only if a pose fell that way, and its top might be lower, as one molecule's was by 0.25 eV.", "r²SCAN+rVV10": -0.19, "rev-vdW-DF2": -0.14, "optB88-vdW": -0.06, "HSE06-D3(BJ)": -0.2}, {"member": "Ge₂H₆ [digermane]", "note": "Its binding on bare Si has these doubts. Scissions were searched for within a row of dimers. One across the trough between two rows is given only if a pose fell that way, and its top might be lower, as one molecule's was by 0.25 eV.", "r²SCAN+rVV10": -0.28, "rev-vdW-DF2": -0.25, "optB88-vdW": -0.15, "HSE06-D3(BJ)": -0.31}, {"member": "PCl₃ [phosphorus trichloride]", "r²SCAN+rVV10": -0.59, "rev-vdW-DF2": -0.45, "optB88-vdW": -0.27, "HSE06-D3(BJ)": -0.63}, {"member": "PH₃ [phosphine]", "note": "Its binding on bare Si has these doubts. Scissions were searched for within a row of dimers. One across the trough between two rows is given only if a pose fell that way, and its top might be lower, as one molecule's was by 0.25 eV.", "r²SCAN+rVV10": -0.88, "rev-vdW-DF2": -0.72, "optB88-vdW": -0.65, "HSE06-D3(BJ)": -0.91}, {"member": "SiCl₄ [silicon tetrachloride]", "note": "Its binding on bare Si has these doubts. Scissions were searched for within a row of dimers. One across the trough between two rows is given only if a pose fell that way, and its top might be lower, as one molecule's was by 0.25 eV.", "r²SCAN+rVV10": 0.05, "rev-vdW-DF2": 0.0, "optB88-vdW": 0.08, "HSE06-D3(BJ)": -0.02}, {"member": "SiHCl₃ [trichlorosilane]", "note": "Its binding on bare Si has these doubts. Scissions were searched for within a row of dimers. One across the trough between two rows is given only if a pose fell that way, and its top might be lower, as one molecule's was by 0.25 eV.", "r²SCAN+rVV10": 0.07, "rev-vdW-DF2": 0.03, "optB88-vdW": 0.11, "HSE06-D3(BJ)": 0.02}, {"member": "SiH₃Cl [chlorosilane]", "note": "Its binding on bare Si has these doubts. Scissions were searched for within a row of dimers. One across the trough between two rows is given only if a pose fell that way, and its top might be lower, as one molecule's was by 0.25 eV.", "r²SCAN+rVV10": -0.05, "rev-vdW-DF2": -0.05, "optB88-vdW": 0.03, "HSE06-D3(BJ)": -0.07}, {"member": "SiH₃Me [methylsilane]", "note": "Its binding on bare Si has these doubts. Scissions were searched for within a row of dimers. One across the trough between two rows is given only if a pose fell that way, and its top might be lower, as one molecule's was by 0.25 eV.", "r²SCAN+rVV10": -0.2, "rev-vdW-DF2": -0.13, "optB88-vdW": -0.04, "HSE06-D3(BJ)": -0.21}, {"member": "SiH₄ [silane]", "note": "Its binding on bare Si has these doubts. Scissions were searched for within a row of dimers. One across the trough between two rows is given only if a pose fell that way, and its top might be lower, as one molecule's was by 0.25 eV.", "r²SCAN+rVV10": -0.16, "rev-vdW-DF2": -0.09, "optB88-vdW": 0.0, "HSE06-D3(BJ)": -0.17}, {"member": "Si₂H₆ [disilane]", "note": "Its binding on bare Si has these doubts. Scissions were searched for within a row of dimers. One across the trough between two rows is given only if a pose fell that way, and its top might be lower, as one molecule's was by 0.25 eV.", "r²SCAN+rVV10": -0.23, "rev-vdW-DF2": -0.18, "optB88-vdW": -0.07, "HSE06-D3(BJ)": -0.27}, {"member": "Si₃H₈ [trisilane]", "note": "Its binding on bare Si has these doubts. Scissions were searched for within a row of dimers. One across the trough between two rows is given only if a pose fell that way, and its top might be lower, as one molecule's was by 0.25 eV.", "r²SCAN+rVV10": -0.29, "rev-vdW-DF2": -0.29, "optB88-vdW": -0.18, "HSE06-D3(BJ)": -0.37}, {"member": "SnCl₄ [tin tetrachloride]", "note": "Its binding on bare Si has these doubts. The search for poses also met a reacted state (SnCl₄ → SnCl₂* + Cl* + Cl*) at about -5.5 eV in r²SCAN+rVV10, below the bound molecule and every product on the surface that is given. No path to it is given, so the molecule may be held more firmly than these values and rates suggest.", "r²SCAN+rVV10": 0.11, "rev-vdW-DF2": -0.14, "optB88-vdW": -0.07, "HSE06-D3(BJ)": 0.05}]}]}